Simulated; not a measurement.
{"formula": "GaTi4Te8", "space_group": "F-43m", "property": "altermagnetism and spin splitting", "method": {"name": "r²SCAN+rVV10", "program": "dft", "known_error": "Its classing of a given order agreed with a second analysis for all 137 antiferromagnets in our tests, so it is as sure as the calculated order and structure."}, "notes": ["The values leave out spin–orbit coupling.", "The remaining notes are on the crystal's structure and ground state.", "r²SCAN+rVV10 can give a metal moments that are too large, or that the real one lacks, and can choose the wrong order."], "caution": "The crystal's structure or ground state is in some doubt; see the notes after the results.", "values": {"is_altermagnet": false, "largest_spin_moment_within_a_sphere_μB": 0.76, "best_other_order_less_best_altermagnet_meV_per_magnetic_atom": -41}, "structure": {"cell": {"a": 11.246}, "sites": [["Ga", "4a", 0, 0, 0], ["Ti", "16e", 0.3916, 0.3916, 0.3916], ["Te", "16e", 0.1352, 0.1352, 0.1352], ["Te", "16e", 0.6307, 0.6307, 0.6307]], "relaxed_in": "r²SCAN+rVV10", "starting_structure": "a calculated one from the Open Quantum Materials Database"}, "ground_state": {"method": "r²SCAN+rVV10", "program": "dft", "energy_above_hull_meV_per_atom": 13, "magnetic_order": "antiferromagnetic"}, "notes_on_the_results": {"notes": ["In the calculated order, spins are parallel out to 4.51 Å, and opposed in half of the Ti–Ti pairs at 6.91 Å and in half at 7.95 Å. That leaves out the Ti atoms with smaller moments. The real crystal's pattern can be another.", "It isn't an altermagnet, since a translation takes one spin's atoms to the other's, which makes the two spins' bands the same at every k-point. Of the orders that were searched, the best altermagnet lies 41 meV per magnetic atom higher. That compares the best order of each sort on the structure and k-points of the search's rougher runs, and so leaves out what each gains by relaxing.", "The remaining notes are on the crystal's structure and ground state.", "In its magnetic order, a distortion shifts atoms by up to 0.09 Å, which is averaged out in the structure that is given.", "The ground state's bands, in r²SCAN+rVV10, touch or overlap only slightly, and that functional can close a real gap.", "Spin–orbit coupling takes the ground state's density of states at the Fermi level from 0.14 to 0.00 per eV per atom."]}}